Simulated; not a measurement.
{"formula": "C4H12Mo5N2O16", "space_group": "C2/c", "property": "orbital make-up of the electronic states", "method": {"name": "r²SCAN+U+rVV10 (U = 2.7 eV on Mo), with Löwdin's projections of the states", "program": "our DFT code", "known_error": "In our tests on eleven compounds of Cr to Ni, VASP's U, which acts on other orbitals than our DFT code's, gave the d states 1 to 9 points more of the valence edge, in one made the lowest empty state another band's, and moved the d states' centre up by up to 0.4 eV and the anion's p down by up to 0.6 in the five where those were compared, while another choice of orbitals often changes a share by 10 to 60% of itself."}, "notes": ["Our DFT code projects the states on free atoms' orbitals, made orthogonal by Löwdin's method, and our own script averages over energy, so counts and shares are approximate.", "A shell's centre is the mean energy of the middle 80% of its filled states, over all its element's atoms, and its marks are the means around their 10% and 90% points. Its count includes its share of the bonds, so a formally empty shell has one too.", "Energies are from the valence-band top, and states are counted down to −12 eV. A shell may have gaps between its marks, so its centre is a mean and needn't be a level. Weight in a distant band can pull a mark far out, and the centre too.", "The U lowers the filled states of the shell that it acts on and raises the empty ones, so these figures depend on its size.", "The shares of the highest filled and the lowest empty state are means over any states that are degenerate with them. Those within 0.3 eV can differ, since a flatter band nearby can outweigh that state.", "The rest of the states lies in shells that aren't named, such as most elements' outer s, or in no orbital, as between the atoms. Most metals' empty p shells aren't projected on, so their neighbours' counts and shares take in part of that weight.", "The remaining notes are on the crystal's structure and ground state.", "In our tests on oxides, the gap in r²SCAN with a U missed measured ones by 0.5 eV on average, and was about as often too wide as too narrow."], "caution": "Some of these results are doubtful; see the notes after them.", "values": {"filled_shells": {"N 2p": {"electrons_per_atom": 3.6, "centre_eV": -6.54, "lower_mark_eV": -10.0, "upper_mark_eV": -2.5}, "H 1s": {"electrons_per_atom": 0.6, "centre_eV": -5.28, "lower_mark_eV": -9.6, "upper_mark_eV": -2.7}, "Mo 4d": {"electrons_per_atom": 3.3, "centre_eV": -3.83, "lower_mark_eV": -5.4, "upper_mark_eV": -2.3}, "C 2p": {"electrons_per_atom": 2.9, "centre_eV": -4.78, "lower_mark_eV": -8.4, "upper_mark_eV": -2.6}, "O 2p": {"electrons_per_atom": 4.7, "centre_eV": -2.25, "lower_mark_eV": -4.9, "upper_mark_eV": -0.5}}, "shares_within_0.3_eV_of_the_valence_band_top_percent": {"O 2p": 98, "the rest": 1}, "shares_within_0.3_eV_of_the_conduction_band_bottom_percent": {"Mo 4d": 64, "O 2p": 31, "the rest": 4}, "shares_of_the_highest_filled_state_percent": {"O 2p": 99, "the rest": 1}, "shares_of_the_lowest_empty_state_percent": {"Mo 4d": 63, "O 2p": 33, "the rest": 3}}, "structure": {"cell": {"a": 23.288, "b": 5.54, "c": 14.266, "beta": 115.99}, "sites": [["N", "8f", 0.185, 0.2579, 0.4245], ["H", "8f", 0.1458, 0.1842, 0.361], ["H", "8f", 0.1674, 0.4155, 0.4421], ["H", "8f", 0.1662, 0.0672, 0.5355], ["H", "8f", 0.2157, 0.0837, -0.0107], ["H", "8f", 0.2192, 0.4384, 0.3294], ["H", "8f", 0.2486, 0.1416, 0.3656], ["Mo", "4e", 0, 0.1498, 0.25], ["Mo", "8f", 0.055, 0.3324, 0.9789], ["Mo", "8f", 0.0938, 0.2112, 0.6895], ["C", "8f", 0.2056, 0.0905, 0.5146], ["C", "8f", 0.237, 0.3095, 0.3935], ["O", "8f", 0.0108, 0.1676, 0.8562], ["O", "8f", 0.0245, 0.3389, 0.3563], ["O", "8f", 0.0483, 0.3874, 0.5592], ["O", "8f", 0.0666, 0.108, 0.069], ["O", "8f", 0.0838, 0.0482, 0.2716], ["O", "8f", 0.1067, 0.4442, 0.7733], ["O", "8f", 0.1306, 0.3818, 0.99], ["O", "8f", 0.1685, 0.1558, 0.6996]], "relaxed_in": "r²SCAN+U+rVV10 (U = 2.7 eV on Mo)", "starting_structure": "a measured one from the Crystallography Open Database"}, "ground_state": {"method": "r²SCAN+U+rVV10", "program": "our DFT code", "energy_above_hull_meV_per_atom": 186, "magnetic_order": "none"}, "notes_on_the_results": {"notes": ["What a shell has below the lowest energy that is counted, as in the 2s bands of N, O and F, is left out, so its count can be short. That limit may run through a band here, so the marks and centres of N 2p may depend on it."]}, "run_times": {"this_property": ["Our DFT code, r²SCAN+U+rVV10 single point with density of states (78 atoms, 5×5×5 k-mesh, 11×11×11 k-mesh for the density of states): 20 min on 16 vCPUs (Intel Xeon)."]}}